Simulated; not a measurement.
{"material": "amorphous GeO₂", "defect": "Mn in place of Ge", "method": "These results are calculated by density functional theory, in the hybrid HSE06 unless a key names another functional. The film is modelled by 6 periodic cells, with no surface, which were chosen from 11 for a low energy and a wide gap. First the learned potential PET-MAD-S 1.6 quenched them from the melt at about 60 K/ps, with springs to keep hot anions from pairing. r²SCAN then aged each by keeping whichever of over 100 local disturbances lowered it, and r²SCAN+rVV10 relaxed it to zero stress. Plain r²SCAN then relaxed its atoms once more. Each site is a random Ge atom of a cell. The film only relaxes about the defect, and isn't melted or annealed with it, so an impurity that was there during growth may be bonded otherwise. Our plane-wave PAW DFT code relaxed each charge at fixed volume and spin, first in r²SCAN (500 eV) from distorted starts and from the neighbouring charges' structures, and then in HSE06 (450 eV) from the best of those, at the k-point (¼, ¼, ¼), with Γ too for the band edges. Spin–orbit coupling and zero-point motion are left out. Charged cells have Kumagai and Oba's correction, and vertical levels that of Gake et al., both in our own code, with the film's dielectric constants from perturbation theory in r²SCAN, at Γ in one to three of its cells.", "known_error": "In our tests, mostly on vacancies, H and main-group guests in oxides and nitrides, a site's thermodynamic level in HSE06 moved by 0.05 eV in VASP at the same structures (root mean square), by 0.2 in a cell four times as large, and by 0.2 with 60% more starts, which moved a mean of six sites by 0.1. Most hardly moved, and a few by 1 eV or more. Those starts moved HSE06's vertical levels by 0.4 eV, and formation energies in both HSE06 and r²SCAN by 0.2, apart from two sites in Si₃N₄. Where we compared them, HSE06's gaps of such cells lay from about 1.5 eV under measured ones (SiO₂ and AlN) to about 1 over (Nb₂O₅), so whether a level near an edge is in a real film's gap isn't settled.", "check_against_measurements": "In HSE06, eleven vertical levels in amorphous oxides were 0.9 eV from measured absorption, photoemission and detrapping energies (root mean square), which misses our bar of 0.6, though an absorption also has the attraction that these leave out. The error in a change was 1.2 eV, against 2.1 for predicting none. HSE06's thermodynamic levels in two silicate glasses failed against redox potentials in melts: under 80% of pairs were in order, and changes were worse than predicting none. A melt compensates each charge and these cells don't, and the errors follow the defect's charge, by about 1 eV for each unit.", "definitions": "A level is the Fermi level at which two relaxed charges are equal in energy, whatever barrier lies between them. A vertical level keeps the atoms of its first charge, and has no attraction between electron and hole. Each method's edges are its own highest filled and lowest empty levels of the same cell with nothing added. They can be tail states, and they and the film's own traps can lie on the miscoordinated atoms that a fast quench leaves. U is the level at which a charge gains an electron less that at which it loses one. It is given only at sites where every carrier is on or beside the defect, and the spin on the Mn changes in both steps with no bond between anions made or broken, so its mean needn't be the difference of the mean levels. A carrier counts as spread if under about half of it lies in a sphere of 15 atoms' volume. So small a cell can't hold a shallow, hydrogen-like state. A state with no unpaired electron is spin-restricted. Each method has its own state of each charge, which is the lowest that it found, except that one with a spread carrier has to be 0.7 eV lower to count, and one with a carrier trapped elsewhere 0.5 eV. Charges that weren't tried can be lower, as the film itself can trap further carriers. A bond is any contact within 0.45 Å of the covalent radii's sum that no third atom bridges at over 80°. Formation energies have the Fermi level at the method's own valence edge, and exchange atoms with δ-Mn and Ge. They leave out what the glass itself gained, where undoing the defect shows a gain. If the Mn held all the change, its formal valence would be the charge plus 4. An atom's spin or share is that in its Voronoi cell.", "charges_tried": ["+1", "0", "−1", "−2"], "site": "1 of 6", "place_angstrom": [4.86, 7.42, 12.42], "bonds_of_the_Ge_that_was_there_in_r2scan": "O at 1.72, O at 1.74, O at 1.74, O at 1.75 Å", "the_host_cells_atoms_by_number_of_bonds_in_r2scan": {"Ge": {"4": 36}, "O": {"2": 72}}, "structure_before_relaxing_made_from_the_r2scan_host": {"lattice_angstrom": [[11.444, -0.068, -0.373], [-0.068, 12.42, 0.459], [-0.373, 0.459, 12.699]], "positions_angstrom": {"Ge1": [3.76, 1.46, 8.54], "Ge2": [0.64, 10.19, 10.14], "Ge3": [9.76, 11.11, 5.65], "Ge4": [7.08, 12.01, 9.67], "Ge5": [5.91, 4.74, 8.58], "Ge6": [6.96, 0.12, 1.42], "Ge7": [3.32, 8.8, 7.38], "Ge8": [0.88, 7.41, 3.14], "Ge9": [10.49, 8.45, 7.55], "Ge10": [5.76, 1.45, 11.22], "Ge11": [6.03, 5.96, 5.7], "Ge12": [4.54, 4.21, 11.34], "Ge13": [0.27, 11.69, 3.42], "Ge14": [8.16, 3.76, 5.12], "Ge15": [1.44, 3.83, 12.11], "Ge16": [2.68, 9.98, 2.54], "Ge17": [5.54, 9.24, 9.69], "Ge18": [11.09, 4.19, 6.23], "Ge19": [-0.17, 1.21, 6.78], "Ge20": [9.24, 10.26, 10.93], "Ge21": [9.39, 7.96, 2.38], "Ge22": [6.57, 2.08, 7.36], "Ge23": [7.41, 10.18, 3.67], "Ge24": [11.04, 1.77, 0.88], "Ge25": [1.26, 6.89, 6.11], "Ge26": [7.54, 7.35, 8.1], "Ge27": [8.21, 2.91, 2.11], "Ge28": [0.89, 6.27, 0.23], "Ge29": [9.81, 11.58, 0.73], "Ge30": [2.2, 9.34, 12.5], "Ge31": [4.9, 8.51, 4.62], "Ge32": [7.41, 5.89, 1.35], "Ge33": [0.74, 2.91, 9.08], "Ge34": [9.13, 7.42, 12.09], "Ge35": [1.94, 11.64, 7.79], "O36": [2.0, 11.35, 3.38], "O37": [0.73, 11.54, 9.04], "O38": [10.75, 7.72, 3.42], "O39": [8.85, 8.56, 10.79], "O40": [8.56, 11.0, 12.35], "O41": [9.99, 7.98, 0.74], "O42": [-0.13, 2.69, 5.87], "O43": [2.2, 10.05, 10.9], "O44": [10.34, 1.03, 12.32], "O45": [4.0, 8.82, 8.98], "O46": [7.2, 0.84, 10.44], "O47": [-0.19, 7.68, 6.62], "O48": [9.27, 7.39, 8.2], "O49": [3.12, 3.36, 11.92], "O50": [4.82, 2.18, 7.36], "O51": [8.93, 3.19, 3.67], "O52": [0.53, 3.16, 10.78], "O53": [8.59, 9.48, 2.59], "O54": [8.43, 6.52, 2.62], "O55": [9.79, 12.65, 6.44], "O56": [5.65, 8.4, 11.22], "O57": [6.99, 0.42, 7.7], "O58": [0.75, 5.27, 5.72], "O59": [0.22, 4.37, 8.26], "O60": [11.0, 10.74, 1.7], "O61": [6.97, 1.68, 2.2], "O62": [11.59, 8.7, 8.89], "O63": [5.23, 5.09, 7.0], "O64": [6.9, 4.88, 4.66], "O65": [10.4, 6.26, 11.86], "O66": [4.81, 5.71, 12.12], "O67": [1.22, 12.79, 6.71], "O68": [9.61, 2.77, 1.06], "O69": [6.83, 8.86, 8.59], "O70": [6.88, 6.09, 9.13], "O71": [2.57, 7.23, 7.22], "O72": [4.83, 6.77, 4.71], "O73": [4.55, 9.16, 6.2], "O74": [8.69, -0.15, 1.33], "O75": [0.0, 0.98, 2.76], "O76": [1.9, 7.39, 4.55], "O77": [6.58, 8.83, 4.34], "O78": [4.05, 9.3, 3.34], "O79": [2.1, 10.03, 7.13], "O80": [0.99, 2.8, 0.84], "O81": [7.37, 2.39, 5.86], "O82": [7.71, 6.5, 12.42], "O83": [2.35, 2.47, 8.58], "O84": [0.73, 8.37, 12.38], "O85": [6.99, 3.35, 8.51], "O86": [9.37, 4.56, 6.12], "O87": [4.39, 1.25, 10.16], "O88": [9.79, 9.9, 6.9], "O89": [6.29, 11.24, 2.87], "O90": [8.56, 11.1, 9.56], "O91": [7.15, 7.08, 6.42], "O92": [11.1, 10.93, 4.53], "O93": [5.89, 3.14, 11.66], "O94": [1.48, 8.75, 2.23], "O95": [4.52, 4.48, 9.6], "O96": [3.01, 10.24, 0.84], "O97": [10.94, 10.61, 10.99], "O98": [3.29, 8.02, 12.79], "O99": [8.21, 11.12, 4.89], "O100": [0.92, 6.08, 1.99], "O101": [5.96, 0.07, 0.0], "O102": [3.44, 12.25, 8.41], "O103": [5.73, 10.94, 10.03], "O104": [7.15, 4.21, 1.62], "O105": [1.58, 5.57, 12.19], "O106": [-0.32, 1.65, 8.48], "O107": [6.05, 6.98, 1.27], "Mn108": [4.86, 7.42, 12.42]}}, "gap_in_hse06_ev": 5.41, "gap_in_r2scan_ev": 4.13, "levels": [{"charges": "+1/0", "above_valence_edge_in_hse06_ev": 1.54, "below_conduction_edge_in_hse06_ev": 3.86, "above_valence_edge_in_r2scan_ev": 1.22}, {"charges": "0/−1", "above_valence_edge_in_hse06_ev": 3.03, "below_conduction_edge_in_hse06_ev": 2.38, "above_valence_edge_in_r2scan_ev": 2.7}, {"charges": "−1/−2", "above_valence_edge_in_hse06_ev": 5.53, "below_conduction_edge_in_hse06_ev": -0.12, "above_valence_edge_in_r2scan_ev": 4.88, "notes_on_hse06": ["Here it lies above the conduction edge, so charge −2 is at best metastable."]}], "vertical_levels": [{"from_charge": "+1", "to_charge": "0", "above_valence_edge_in_hse06_ev": 2.97, "below_conduction_edge_in_hse06_ev": 2.44}, {"from_charge": "0", "to_charge": "+1", "above_valence_edge_in_hse06_ev": -0.08, "below_conduction_edge_in_hse06_ev": 5.49, "notes_on_hse06": ["Here it lies within the valence band."]}, {"from_charge": "0", "to_charge": "−1", "above_valence_edge_in_hse06_ev": 4.66, "below_conduction_edge_in_hse06_ev": 0.75}, {"from_charge": "−1", "to_charge": "0", "above_valence_edge_in_hse06_ev": 1.46, "below_conduction_edge_in_hse06_ev": 3.95}, {"from_charge": "−2", "to_charge": "−1", "above_valence_edge_in_hse06_ev": 3.44, "below_conduction_edge_in_hse06_ev": 1.97}], "u_by_charge_in_hse06_ev": {"0": 1.49, "−1": 2.5}, "states_in_hse06": [{"charge": "+1", "unpaired_electrons": 2, "carriers": "on or beside the defect", "lowest_of_the_charges_tried_at_fermi_levels": "below 1.54 eV", "formation_energy_in_r2scan_ev": -0.49, "correction_included_in_hse06_ev": 0.28, "bonds_of_the_added_Mn": "O at 1.66, O at 1.66, O at 1.68, O at 1.69 Å", "atoms_with_most_spin": [{"atom": "Mn108", "spin": 1.74}, {"atom": "O98", "spin": 0.1, "from_the_added_atom_angstrom": 1.7, "bonds": "Mn at 1.66, Ge at 1.80 Å"}], "unpaired_electrons_tried_in_either_method": [0, 2], "starts": {"HSE06": 1, "r²SCAN": 11}, "largest_force_ev_per_angstrom": 0.023, "relaxed_positions_of_atoms_that_moved_over_0.15_angstrom": {"O47": [-0.19, 7.54, 6.68], "O54": [8.29, 6.65, 2.61], "O55": [9.83, 12.56, 6.55], "O66": [4.83, 5.77, 11.92], "O96": [3.09, 10.12, 0.87], "O98": [3.34, 7.94, 12.59], "O107": [5.94, 6.93, 1.15]}}, {"charge": "0", "unpaired_electrons": 3, "carriers": "on or beside the defect", "lowest_of_the_charges_tried_at_fermi_levels": "above 1.54 eV and below 3.03 eV", "formation_energy_in_r2scan_ev": 0.72, "bonds_of_the_added_Mn": "O at 1.73, O at 1.73, O at 1.79, O at 1.81 Å", "atoms_with_most_spin": [{"atom": "Mn108", "spin": 2.83}], "other_minima": [{"uncorrected_energy_over_this_in_hse06_ev": 0.06, "unpaired_electrons": 3}], "unpaired_electrons_tried_in_either_method": [1, 3], "starts": {"HSE06": 2, "r²SCAN": 12}, "largest_force_ev_per_angstrom": 0.041, "relaxed_positions_of_atoms_that_moved_over_0.15_angstrom": {"Ge17": [5.65, 9.09, 9.59], "Ge26": [7.65, 7.27, 7.96], "Ge28": [1.42, 6.37, 0.27], "Ge30": [2.88, 9.56, 12.43], "Ge32": [7.73, 5.84, 1.07], "Ge34": [9.51, 7.63, 12.09], "O41": [10.02, 8.17, 0.81], "O47": [-0.11, 7.95, 6.53], "O53": [8.64, 9.51, 2.75], "O56": [5.83, 7.69, 10.66], "O57": [6.86, 0.32, 7.67], "O58": [0.62, 5.36, 5.81], "O65": [11.14, 7.29, 11.63], "O66": [4.68, 5.7, 12.23], "O69": [6.86, 8.77, 8.38], "O70": [7.15, 5.94, 8.97], "O78": [3.96, 9.12, 3.25], "O80": [1.13, 2.69, 0.88], "O82": [8.51, 6.26, 12.44], "O84": [2.45, 7.88, 12.84], "O88": [9.83, 10.03, 7.01], "O91": [7.25, 6.99, 6.29], "O97": [10.95, 10.51, 11.11], "O98": [4.55, 9.23, 12.12], "O99": [8.12, 11.09, 5.02], "O103": [5.91, 10.74, 10.09], "O104": [7.3, 4.22, 1.43], "O105": [1.58, 5.42, 12.13], "O107": [6.48, 7.03, 0.74], "Mn108": [4.96, 7.47, 12.14]}}, {"charge": "−1", "unpaired_electrons": 4, "carriers": "on or beside the defect", "lowest_of_the_charges_tried_at_fermi_levels": "above 3.03 eV", "formation_energy_in_r2scan_ev": 3.42, "correction_included_in_hse06_ev": 0.27, "bonds_of_the_added_Mn": "O at 1.83, O at 1.83, O at 1.86, O at 1.86 Å", "atoms_with_most_spin": [{"atom": "Mn108", "spin": 3.7}], "unpaired_electrons_tried_in_either_method": [0, 2, 4], "starts": {"HSE06": 1, "r²SCAN": 17}, "largest_force_ev_per_angstrom": 0.03, "relaxed_positions_of_atoms_that_moved_over_0.15_angstrom": {"Ge7": [3.26, 8.95, 7.18], "Ge17": [5.49, 9.11, 9.5], "Ge28": [1.12, 6.37, 0.18], "Ge30": [2.67, 9.64, 12.38], "Ge31": [4.83, 8.44, 4.44], "O38": [10.73, 7.46, 3.44], "O39": [8.72, 8.6, 10.9], "O43": [2.25, 10.32, 10.83], "O45": [3.94, 9.28, 8.7], "O53": [8.71, 9.44, 2.76], "O56": [5.36, 7.73, 10.49], "O57": [6.87, 0.33, 7.72], "O64": [6.83, 4.76, 4.69], "O65": [10.62, 6.6, 11.74], "O66": [4.91, 5.62, 12.31], "O69": [6.76, 8.81, 8.32], "O70": [7.16, 5.98, 9.01], "O73": [4.4, 9.25, 5.92], "O77": [6.51, 8.76, 4.21], "O78": [3.94, 9.11, 3.12], "O79": [2.0, 10.14, 6.92], "O82": [7.83, 6.45, 12.51], "O84": [1.53, 8.29, 12.42], "O91": [7.28, 7.0, 6.31], "O94": [1.25, 8.88, 2.34], "O96": [2.83, 10.45, 0.87], "O97": [10.96, 10.43, 11.0], "O98": [4.3, 9.16, 12.47], "O99": [8.13, 11.01, 5.02], "O103": [5.86, 10.71, 10.12], "Mn108": [4.96, 7.47, 12.26]}}, {"charge": "−2", "unpaired_electrons": 5, "carriers": "on or beside the defect", "formation_energy_in_r2scan_ev": 8.3, "correction_included_in_hse06_ev": 1.1, "bonds_of_the_added_Mn": "O at 1.97, O at 1.98, O at 2.00, O at 2.06 Å", "atoms_with_most_spin": [{"atom": "Mn108", "spin": 4.6}], "other_minima": [{"uncorrected_energy_over_this_in_hse06_ev": 0.99, "unpaired_electrons": 3, "carriers": "some away from the defect"}], "unpaired_electrons_tried_in_either_method": [1, 3, 5], "starts": {"HSE06": 2, "r²SCAN": 15}, "largest_force_ev_per_angstrom": 0.013, "relaxed_positions_of_atoms_that_moved_over_0.15_angstrom": {"Ge10": [5.69, 1.27, 11.24], "Ge12": [4.61, 4.14, 11.49], "Ge17": [5.4, 9.35, 9.69], "Ge21": [9.39, 7.73, 2.52], "Ge22": [6.71, 2.1, 7.42], "Ge28": [1.21, 6.44, 0.18], "Ge30": [1.98, 9.39, 12.54], "Ge34": [9.26, 7.31, 12.26], "O38": [10.81, 7.41, 3.48], "O39": [8.95, 8.44, 10.93], "O41": [9.94, 7.96, 0.9], "O45": [3.86, 8.97, 8.92], "O47": [-0.25, 7.55, 6.69], "O48": [9.2, 7.55, 8.24], "O50": [4.96, 2.09, 7.49], "O53": [8.76, 9.31, 2.91], "O54": [8.46, 6.29, 2.68], "O56": [5.43, 8.8, 11.27], "O57": [7.35, 0.51, 7.71], "O60": [11.09, 10.84, 1.59], "O65": [10.61, 6.26, 12.04], "O66": [4.93, 5.55, 12.31], "O69": [6.64, 8.84, 8.54], "O79": [2.03, 10.06, 7.0], "O82": [7.83, 6.4, 12.56], "O84": [0.41, 8.59, 12.39], "O87": [4.3, 1.09, 10.2], "O88": [9.94, 9.94, 6.83], "O90": [8.44, 10.87, 9.59], "O93": [5.87, 2.92, 11.72], "O94": [1.32, 8.88, 2.39], "O95": [4.62, 4.35, 9.71], "O97": [10.85, 10.74, 10.86], "O98": [2.67, 7.84, 12.91], "O100": [1.18, 6.14, 1.95], "O101": [5.98, -0.12, 0.02], "O102": [3.42, 12.27, 8.26], "O103": [5.6, 11.11, 9.61], "O105": [1.64, 5.58, 12.01], "O107": [6.05, 7.0, 1.55], "Mn108": [4.66, 7.49, 12.52]}}]}